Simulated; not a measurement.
{"material": "amorphous SiO₂/largely crystalline HfO₂ with an oxide layer of 75% P and 25% Li", "family": "dipole layers between amorphous silica and largely crystalline hafnia", "design": {"dopant": "Li", "codopant": "P", "share": 75}, "added_cations_1e14_per_cm2": {"Li": 1.81, "P": 5.44}, "method": "Learned potentials made this structure. NEP89 quenched the two films, and PET-MAD relaxed them, and then, with every mass set to 25 u, melted the middle of the stack at 5000 K, held it at 3200 K for 4.5 ps, cooled it to 1400 K in 9 ps and then to 100 K, and relaxed it. r²SCAN at 500 eV (PAW, Γ point, dipole correction) then relaxed it for up to 12 steps, towards 0.12 eV/Å. Atoms tagged 0 stayed where the potentials put them, and those tagged 2 moved as one body. The undoped stacks' and crystalline oxides' values were calculated beforehand in the DFT code, with the same PAW files. A threshold shift is the vacuum step of a blank, which is the same stack with a layer of HfO₂, less this stack's. In trials with P alone, no chain of bonds joined the silica to the hafnia in 3 of 16 cells. The shift of such a cell is that of two separate faces with the oxide between them, and not of a bonded gate stack.", "check_against_measurements": "This method missed its check: for six elements, differences between mean shifts were 0.32 V off, where 0.25 was allowed and predicting no change gives 0.44. That supports a large change's direction, and not its size. The other quantities are unchecked. No measured shift was compared for Li. No measured shift was compared for P.", "limits": "There is no silicon channel, gate metal or fixed charge, and the layer was put at the interface by hand. The potentials have no explicit long-range electrostatics. PET-MAD's energies favour large dipoles more than r²SCAN's do, so it probably exaggerates differences between layers. The slab's free faces can set its gap. The melt's height is fixed by an assumed volume for each oxide, which the added thickness mostly repeats.", "note": "This is one small glass. Its step scatters from glass to glass by 0.6 to 1.2 V, depending on the layer, so only the mean of many is a prediction. A state's shares are as the DFT code divides it among the atoms, and another division would give other shares.", "zero_of_the_shifts": "The blank only adds HfO₂ to HfO₂, which should shift nothing, yet its vacuum step lies 0.26 ± 0.05 V from that of the stack with no layer, for an unknown cause. So the zero of these shifts is unsure by about that much, and those from the blank were mostly more negative than the measured ones.", "threshold_shift_of_all_cells_V": {"mean": -0.681, "standard_error": 0.123, "cells": 127, "mean_from_the_stack_with_no_layer": -0.417}, "r2SCAN": {"vacuum_step_hafnia_less_silica_eV": -1.341, "slab_gap_eV": 4.392, "highest_filled_state_shares": {"O": 0.93, "Si": 0.04, "Hf": 0.0, "P": 0.0, "Li": 0.03}, "lowest_empty_state_shares": {"O": 0.41, "Si": 0.0, "Hf": 0.59, "P": 0.0, "Li": 0.0}, "threshold_shift_V": 0.065, "largest_force_left_eV_per_angstrom": 0.31, "dopants": {"Li": {"effective_coordination_number": 3.26, "oxygen_bond_angstrom": 1.878, "share_of_its_oxygens_on_Si": 0.33, "share_of_its_oxygens_on_Hf": 0.0}, "P": {"effective_coordination_number": 3.9, "oxygen_bond_angstrom": 1.529, "share_of_its_oxygens_on_Si": 0.18, "share_of_its_oxygens_on_Hf": 0.55}}, "Si_O_Si_bridges": 45, "oxygens_on_one_Si": 6, "O_O_bonds": 0}, "structure_from_the_learned_potentials": {"cell_angstrom": [10.5, 10.5, 30.0], "elements": "O O O O O O Si O Si Si Si O O O O O Si Si Si O O O O O O Si Si Si O O O Si O O O O Si O O O O Si O O O O Si Si O O Si Si O O Si O O O O O Si Si Si Si O O O Si O O O Si O O Hf O O Hf Hf Hf O O O Hf O O O O Hf O O O Hf O O Hf O O O O Hf O Hf O O Hf O O O O O O Hf Hf Hf O Hf Hf O O O Hf Hf O Hf O O O Hf O Hf O O O O O O O O Hf Hf O O Hf O O P Li O P O Li O P O P P O O O O O O O O P O O", "tags": "010001100100101110101101100111011110100001101111011100001100000110101010222211121121122122122121222111221222211122111111122211121211212121222211111111111111111111111111", "positions_angstrom": [[2.609, 7.785, 8.4], [6.566, 5.367, 11.983], [5.663, 5.964, 8.616], [4.306, 8.141, 6.451], [8.296, 1.01, 6.288], [4.645, 6.89, 10.851], [9.405, 9.966, 12.288], [8.242, 5.737, 7.611], [5.286, 4.387, 8.55], [9.925, 4.322, 11.891], [10.488, 8.053, 6.565], [6.395, 3.799, 7.541], [3.48, 3.035, 11.891], [2.153, 3.563, 5.831], [5.255, 3.819, 10.03], [1.228, 9.752, 9.61], [2.315, 4.158, 11.707], [8.825, 5.439, 6.125], [1.341, 8.173, 9.28], [3.838, 4.085, 7.888], [4.699, 1.301, 10.245], [2.85, 5.584, 12.217], [0.274, 1.742, 6.121], [8.584, 3.705, 12.572], [5.04, 8.591, 15.004], [6.728, 1.001, 6.618], [0.624, 3.317, 6.365], [4.224, 9.146, 13.741], [7.396, 6.886, 10.016], [9.599, 0.179, 10.841], [6.477, 1.127, 8.246], [5.648, 0.298, 9.382], [0.879, 3.804, 12.432], [6.546, 10.042, 10.484], [6.113, 2.726, 12.128], [6.797, 8.0, 7.635], [0.722, 3.442, 9.495], [1.538, 8.068, 6.047], [9.853, 0.628, 8.316], [2.889, 5.972, 6.376], [6.051, 10.086, 6.194], [3.176, 7.046, 11.592], [0.952, 1.877, 9.864], [4.785, 4.361, 5.471], [5.172, 10.088, 12.804], [1.983, 4.253, 10.112], [4.848, 2.673, 11.094], [0.166, 0.47, 9.686], [9.567, 6.902, 5.827], [9.897, 3.996, 10.295], [6.527, 9.61, 12.05], [6.25, 6.76, 11.206], [9.976, 4.324, 5.796], [4.895, 9.647, 8.516], [7.15, 6.618, 8.428], [6.222, 2.207, 5.634], [6.56, 7.992, 12.195], [1.846, 7.469, 10.692], [7.487, 4.775, 5.362], [0.604, 3.731, 7.92], [3.409, 4.463, 6.354], [5.507, 8.925, 7.197], [6.265, 3.812, 5.92], [6.985, 3.975, 12.677], [3.438, 8.09, 12.8], [0.049, 7.833, 8.217], [10.416, 10.436, 13.372], [2.859, 7.511, 6.816], [9.842, 5.931, 12.137], [9.984, 9.557, 6.216], [7.853, 10.204, 12.717], [9.77, 0.587, 6.709], [8.916, 3.66, 22.624], [1.923, 8.911, 22.631], [7.167, 10.325, 23.109], [3.667, 1.265, 24.638], [0.737, 1.965, 17.506], [3.409, 4.448, 17.544], [1.994, 3.701, 20.473], [5.418, 2.412, 24.212], [5.974, 10.361, 18.71], [1.607, 1.866, 20.195], [3.672, 8.956, 24.589], [0.4, 0.747, 19.116], [8.015, 1.745, 14.718], [1.92, 6.189, 22.821], [7.169, 6.516, 24.633], [0.069, 7.501, 20.132], [7.168, 5.075, 23.108], [1.919, 3.662, 22.627], [6.814, 2.713, 19.847], [5.422, 3.658, 22.625], [3.668, 10.324, 23.112], [7.19, 7.873, 20.289], [8.918, 8.909, 22.627], [8.436, 7.075, 16.073], [0.17, 6.516, 24.636], [5.417, 0.938, 22.824], [7.169, 1.266, 24.634], [1.651, 9.756, 18.846], [0.059, 5.948, 18.845], [3.128, 7.223, 19.88], [8.918, 2.413, 24.209], [3.67, 3.707, 24.583], [3.726, 9.777, 20.932], [1.921, 7.66, 24.213], [1.919, 0.939, 22.823], [0.168, 1.267, 24.636], [3.67, 6.514, 24.634], [0.223, 10.025, 21.027], [10.003, 6.835, 17.179], [3.633, 4.728, 21.105], [0.169, 10.326, 23.112], [3.669, 5.075, 23.107], [8.962, 8.72, 20.526], [2.031, 3.786, 16.318], [5.395, 4.096, 20.372], [5.576, 9.436, 16.772], [7.119, 4.96, 21.019], [0.234, 2.596, 15.096], [4.873, 4.521, 16.088], [5.419, 7.661, 24.209], [1.919, 2.412, 24.211], [0.168, 8.957, 24.587], [5.653, 9.156, 20.348], [3.938, 3.272, 19.038], [9.315, 1.975, 19.863], [8.918, 0.936, 22.821], [1.949, 8.85, 20.492], [5.417, 8.91, 22.624], [7.618, 0.955, 19.192], [7.228, 10.353, 20.977], [5.419, 6.187, 22.819], [0.156, 4.642, 20.889], [7.166, 8.958, 24.584], [1.167, 9.846, 15.997], [7.169, 3.709, 24.585], [7.356, 8.518, 16.669], [0.166, 3.708, 24.582], [0.168, 5.076, 23.109], [8.919, 7.661, 24.212], [8.92, 6.188, 22.821], [6.074, 0.735, 15.985], [8.711, 3.776, 20.457], [8.971, 4.863, 18.857], [8.153, 1.254, 17.242], [6.329, 4.36, 15.745], [1.024, 9.235, 14.168], [4.978, 5.675, 19.001], [4.071, 6.909, 18.716], [3.313, 6.524, 17.451], [9.754, 1.383, 14.25], [2.994, 10.084, 14.336], [9.923, 7.205, 13.034], [0.73, 7.433, 13.682], [2.513, 10.422, 15.814], [7.331, 1.614, 16.007], [9.098, 9.997, 19.014], [4.961, 8.143, 18.499], [6.536, 4.173, 14.246], [7.173, 5.521, 16.232], [3.609, 10.069, 16.794], [8.79, 7.078, 14.102], [2.482, 1.511, 15.765], [9.523, 8.314, 12.013], [1.242, 2.471, 16.15], [6.808, 3.087, 16.493], [1.722, 4.813, 18.765]]}, "structure_after_r2SCAN": {"cell_angstrom": [10.5, 10.5, 30.0], "elements": "O O O O O O Si O Si Si Si O O O O O Si Si Si O O O O O O Si Si Si O O O Si O O O O Si O O O O Si O O O O Si Si O O Si Si O O Si O O O O O Si Si Si Si O O O Si O O O Si O O Hf O O Hf Hf Hf O O O Hf O O O O Hf O O O Hf O O Hf O O O O Hf O Hf O O Hf O O O O O O Hf Hf Hf O Hf Hf O O O Hf Hf O Hf O O O Hf O Hf O O O O O O O O Hf Hf O O Hf O O P Li O P O Li O P O P P O O O O O O O O P O O", "tags": "010001100100101110101101100111011110100001101111011100001100000110101010222211121121122122122121222111221222211122111111122211121211212121222211111111111111111111111111", "positions_angstrom": [[2.609, 7.785, 8.4], [6.562, 5.386, 11.897], [5.663, 5.964, 8.616], [4.306, 8.141, 6.451], [8.296, 1.01, 6.288], [4.669, 6.962, 10.825], [9.436, 10.034, 12.347], [8.242, 5.737, 7.611], [5.286, 4.387, 8.55], [9.935, 4.396, 11.866], [10.488, 8.053, 6.565], [6.395, 3.799, 7.541], [3.478, 3.034, 11.876], [2.153, 3.563, 5.831], [5.251, 3.807, 10.022], [1.219, 9.76, 9.599], [2.332, 4.178, 11.691], [8.825, 5.439, 6.125], [1.346, 8.181, 9.283], [3.838, 4.085, 7.888], [4.719, 1.288, 10.264], [2.902, 5.594, 12.189], [0.274, 1.742, 6.121], [8.591, 3.798, 12.556], [5.19, 8.589, 15.003], [6.728, 1.001, 6.618], [0.624, 3.317, 6.365], [4.32, 9.121, 13.764], [7.418, 6.925, 9.997], [9.652, 0.238, 10.896], [6.477, 1.127, 8.246], [5.661, 0.291, 9.385], [0.882, 3.856, 12.408], [6.583, 10.045, 10.477], [6.131, 2.749, 12.123], [6.797, 8.0, 7.635], [0.728, 3.46, 9.493], [1.538, 8.068, 6.047], [9.853, 0.628, 8.316], [2.889, 5.972, 6.376], [6.051, 10.086, 6.194], [3.213, 7.074, 11.597], [0.958, 1.897, 9.856], [4.785, 4.361, 5.471], [5.208, 10.093, 12.797], [1.994, 4.27, 10.098], [4.858, 2.672, 11.096], [0.172, 0.49, 9.689], [9.567, 6.902, 5.827], [9.905, 4.04, 10.277], [6.57, 9.629, 12.049], [6.27, 6.807, 11.181], [9.976, 4.324, 5.796], [4.895, 9.647, 8.516], [7.15, 6.618, 8.428], [6.222, 2.207, 5.634], [6.618, 8.011, 12.194], [1.879, 7.505, 10.704], [7.487, 4.775, 5.362], [0.604, 3.731, 7.92], [3.409, 4.463, 6.354], [5.507, 8.925, 7.197], [6.265, 3.812, 5.92], [6.983, 4.029, 12.64], [3.51, 8.068, 12.84], [0.049, 7.833, 8.217], [10.422, 10.493, 13.465], [2.859, 7.511, 6.816], [9.89, 6.007, 12.108], [9.984, 9.557, 6.216], [7.871, 10.261, 12.734], [9.77, 0.587, 6.709], [9.14, 3.981, 22.692], [2.147, 9.232, 22.699], [7.391, 10.646, 23.178], [3.891, 1.586, 24.706], [0.959, 2.129, 17.518], [3.623, 4.711, 17.617], [2.208, 4.021, 20.535], [5.642, 2.733, 24.28], [6.285, 10.536, 18.663], [1.804, 2.196, 20.28], [3.896, 9.277, 24.657], [0.613, 1.054, 19.205], [8.218, 2.023, 14.736], [2.144, 6.51, 22.89], [7.393, 6.836, 24.702], [0.261, 7.837, 20.149], [7.392, 5.395, 23.176], [2.143, 3.982, 22.695], [7.018, 3.016, 19.909], [5.645, 3.979, 22.693], [3.892, 10.645, 23.181], [7.416, 8.199, 20.386], [9.142, 9.23, 22.696], [8.632, 6.89, 16.124], [0.394, 6.836, 24.704], [5.641, 1.258, 22.892], [7.393, 1.587, 24.702], [1.911, 10.096, 18.931], [0.279, 6.247, 18.907], [3.248, 7.47, 19.96], [9.141, 2.733, 24.277], [3.894, 4.028, 24.651], [3.956, 10.07, 20.994], [2.145, 7.981, 24.282], [2.143, 1.26, 22.891], [0.392, 1.588, 24.704], [3.894, 6.834, 24.702], [0.438, 10.344, 21.09], [10.261, 6.955, 17.154], [3.849, 5.036, 21.177], [0.392, 10.647, 23.18], [3.893, 5.395, 23.176], [9.176, 9.06, 20.584], [2.436, 3.804, 16.358], [5.613, 4.39, 20.455], [5.803, 9.38, 16.767], [7.327, 5.265, 21.089], [0.596, 2.701, 15.081], [5.137, 4.974, 16.204], [5.643, 7.982, 24.278], [2.143, 2.733, 24.28], [0.392, 9.278, 24.655], [5.887, 9.474, 20.384], [4.149, 3.561, 19.112], [9.515, 2.307, 19.871], [9.142, 1.257, 22.889], [2.17, 9.164, 20.557], [5.641, 9.23, 22.693], [7.81, 1.271, 19.209], [7.429, 10.702, 21.024], [5.643, 6.507, 22.887], [0.378, 4.973, 20.944], [7.39, 9.279, 24.652], [1.35, 9.864, 16.116], [7.393, 4.029, 24.654], [7.42, 8.2, 16.75], [0.39, 4.029, 24.651], [0.392, 5.397, 23.177], [9.143, 7.982, 24.281], [9.143, 6.509, 22.89], [6.549, 0.491, 15.861], [8.918, 4.09, 20.518], [9.162, 5.208, 18.941], [8.248, 1.689, 17.267], [6.419, 4.378, 15.697], [1.066, 9.286, 14.272], [5.144, 5.958, 19.094], [4.221, 7.172, 18.818], [3.49, 6.815, 17.533], [9.96, 1.582, 14.257], [3.105, 10.052, 14.394], [9.994, 7.254, 13.045], [0.822, 7.484, 13.647], [2.704, 10.402, 15.888], [7.466, 1.71, 15.954], [9.307, 10.328, 19.054], [5.123, 8.395, 18.636], [6.461, 4.316, 14.174], [7.646, 5.125, 16.19], [3.845, 10.043, 16.815], [8.906, 7.075, 14.153], [2.726, 1.491, 15.849], [9.555, 8.383, 12.068], [1.561, 2.542, 16.173], [6.393, 2.918, 16.242], [1.906, 5.055, 18.77]]}, "run_times": ["melt and quench of 2 cells with the learned potential PET-MAD, 64 runs (168 atoms): 2,181 to 4,657 s each on 4 vCPUs (AMD EPYC, Intel Xeon).", "r²SCAN relaxation, 128 runs (168 atoms): 106 to 568 s each on 16 vCPUs (AMD EPYC, Intel Xeon).", "HSE06 single point, 4 runs (168 atoms): 390 to 736 s each on 16 vCPUs (AMD EPYC, Intel Xeon)."]}